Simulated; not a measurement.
{"formula": "NiSn(PO4)2", "space_group": "P2_1/m", "property": "refractive index and optical absorption", "method": {"name": "r²SCAN+U by independent particles, moved to HSE06's gap, without excitons, local fields, phonons or spin–orbit coupling", "program": "dft", "known_error": "We have no test on magnets, and in our tests on 54 other crystals with direct gaps over 1.2 eV, it missed the refractive index measured below the gap by 3% on average."}, "notes": ["In a magnet one shift for all transitions is crude, and those within an ion's own shell, which colour many such crystals, are missing.", "The onsets share the error of HSE06's gap. In our tests on 44 magnetic insulators of 3d metals, HSE06 missed the measured gap, mostly an edge of absorption, by 0.7 eV on average, and was usually too wide.", "The remaining notes are on the crystal's structure and ground state.", "In our tests on oxides of divalent Mn or Ni, the gap in r²SCAN with a U was mostly too narrow, by up to 1.8 eV.", "r²SCAN+U can choose the wrong magnetic order, or give one to a crystal that really has none."], "structure": {"cell": {"a": 4.856, "b": 5.828, "c": 9.839, "beta": 90.27}, "sites": [["Ni", "2e", 0.0725, 0.25, 0.2253], ["Sn", "2e", 0.4385, 0.25, 0.7258], ["P", "2e", 0.6142, 0.25, 0.4097], ["P", "2e", 0.8739, 0.25, 0.9144], ["O", "2e", 0.1822, 0.25, 0.8834], ["O", "2e", 0.309, 0.25, 0.3888], ["O", "2e", 0.6865, 0.25, 0.5618], ["O", "2e", 0.8291, 0.25, 0.0643], ["O", "4f", 0.2372, 0.5424, 0.6607], ["O", "4f", 0.2764, 0.5466, 0.1621]], "relaxed_in": "r²SCAN+U (U = 2.4 eV on Ni)", "starting_structure": "a calculated one from the Materials Project"}, "values": {"refractive_index_at_long_wavelengths": 1.73, "electronic_permittivity": 2.98, "refractive_index_at_589_nm": 1.75, "refractive_index_at_589_nm_by_polarisation": {"along b": 1.73, "at 31° from a": 1.74, "at 31° from c": 1.76}, "birefringence_at_long_wavelengths": 0.027, "birefringence_at_589_nm": 0.028, "abbe_number": 54, "onset_of_direct_absorption_at_1_per_μm_eV": 5.21, "onset_above_band_gap_eV": 0.64, "onset_of_direct_absorption_at_10_per_μm_eV": 5.93, "direct_absorption_at_589_nm_per_μm": 0, "efficiency_of_an_ideal_solar_cell_0.5_μm_thick_by_direct_absorption_percent": 0.0}, "ground_state": {"method": "r²SCAN+U", "program": "dft", "energy_above_hull_meV_per_atom": 33, "magnetic_order": "antiferromagnetic"}, "notes_on_the_results": {"notes": ["Every transition is moved up by 1.07 eV, which makes the least direct gap 4.62 eV, as in HSE06. The band gap in HSE06 is 4.57 eV, and without phonons nothing is absorbed between the two.", "The transition across r²SCAN+U's least direct gap is forbidden or nearly so: its Kane energy 2|p|²/m is under 0.01 eV. The first transition at that point whose mean Kane energy is 1 eV or more lies 1.50 eV higher.", "Direct absorption that is under 1 per μm, but can still matter in a thick piece, begins at the least direct gap of 4.62 eV.", "Some polarisation reaches 1 per μm at 5.12 eV, and at 5.31 eV all of them do, a spread of 0.18 eV. The first polarisation lies at 27° from b and the last at 43° from a, 85° apart.", "Up to 12 eV, the mean ε₂, smoothed, has a peak of 1.3 at 7.3 eV."]}, "run_times": {"this_property": ["HSE06 single point with band energies (48 atoms, 8 k-points, bands at 4 k-points, spin-polarised): 82 s on 16 vCPUs (AMD EPYC).", "r²SCAN+U single point with independent-particle optics, 2 runs (48 atoms, 64 k-points, spin-polarised): 86 s (1 k-point for the optics, 97 empty bands) and 2.0 h (147 empty bands) on 16 vCPUs (AMD EPYC).", "Together these used 33 vCPU-hours."]}}